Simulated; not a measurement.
{"formula": "Na3BiCd2O6", "space_group": "C2/m", "property": "band gap", "method": {"name": "HSE06, without phonons or spin–orbit coupling, but for the values that name the coupling", "program": "dft", "known_error": "In our tests on 31 oxides and halides of Zn, Cd, Ga, In, Ge, Sn or Sb, HSE06's gap was nearly always narrower than the measured one, by 0.55 eV on average."}, "notes": ["HSE06's band edges were sought on its k-mesh, at points where the ground state's bands lie at or near their edges, and where its own levels pointed to a narrower gap. So a place that symmetry doesn't fix is usually taken from those bands, and is only rough.", "The change that spin–orbit coupling makes to the gap is from HSE06 made self-consistent with it.", "Coordinates of k are in the reciprocal axes of the conventional cell."], "structure": {"cell": {"a": 5.765, "b": 9.954, "c": 5.785, "beta": 109.75}, "sites": [["Na", "2a", 0, 0, 0], ["Na", "4g", 0, 0.3294, 0], ["Bi", "2d", 0, 0.5, 0.5], ["Cd", "4h", 0, 0.1666, 0.5], ["O", "4i", 0.268, 0, 0.718], ["O", "8j", 0.2274, 0.3465, 0.7234]], "relaxed_in": "r²SCAN", "starting_structure": "a calculated one from the Alexandria database"}, "values": {"band_gap_eV": 2.36, "gap_type": "indirect", "valence_top_at": "near k = (0.29, 0, 0.38)", "conduction_bottom_at": "Γ", "least_direct_gap_eV": 2.46, "least_direct_gap_at": "Γ", "band_gap_with_spin_orbit_eV": 2.38, "least_direct_gap_with_spin_orbit_eV": 2.47}, "ground_state": {"method": "r²SCAN", "program": "dft", "energy_above_hull_meV_per_atom": 0, "band_gap_eV": 1.42, "band_gap_with_spin_orbit_eV": 1.44, "magnetic_order": "none"}, "run_times": {"this_property": ["HSE06 single point with band energies, 2 runs (12 atoms): 8 s (3×3×3 k-mesh, bands at 1 k-point) and 20 s (96 k-points, bands at 6 k-points) on 16 vCPUs (AMD EPYC).", "HSE06+SOC single point with band energies (12 atoms, 3×3×3 k-mesh, bands at 1 k-point): 39 s on 16 vCPUs (AMD EPYC).", "Together these used 18 vCPU-minutes."]}}